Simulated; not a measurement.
{"formula": "LaScS3", "space_group": "Pnma", "property": "lattice thermal conductivity", "of": {"temperature_K": 300}, "method": {"name": "the phonons' Boltzmann equation with three-phonon, four-phonon and isotope scattering, and wave-like tunnelling between branches, on forces from r²SCAN", "program": "The DFT code, phono3py 4.13 and FourPhonon 1.3, with our own scripts for the force constants", "known_error": "In our test of r²SCAN near 300 K on 44 crystals that are bonded in three dimensions, it lay typically 13% above single crystals' measured values and 50% above polycrystals', and one in ten was off by a factor of 2."}, "notes": ["The crystal is taken as perfectly ordered, and any mixing of its elements on one kind of site, as in a solid solution, would usually lower the conductivity, and greatly if their masses differ widely.", "The conductivity is a mean over directions, for the perfect lattice as it is at 0 K, whether or not that survives to this temperature.", "The force constants were fitted to the forces in 70 randomly displaced supercells, with Born charges found by perturbation theory with r²SCAN.", "The strongest bonds set the cubic forces' share, which says little of a loosely held atom.", "The carriers' medians are weighted by the heat that each mode carries, and that of the free path needn't be the product of the other two. These medians follow whichever modes still carry the heat, so more scattering can raise them.", "Branches are counted from the lowest at each wavevector.", "The phonons' mesh has 273 wavevectors, and a listed mode's share of the heat is that of all its equivalent wavevectors together. The modes nearest Γ also stand for the longer waves that the mesh misses, so their shares, and those of the lowest frequencies, depend on the mesh.", "Tunnelling between branches is in the conductivity, and is left out of the shares of the heat and of the medians.", "Wavevectors q are in the reciprocal axes of the conventional cell."], "caution": "The crystal's structure or ground state is in some doubt; see the notes after the results.", "structure": {"cell": {"a": 8.124, "b": 3.952, "c": 13.515}, "sites": [["La", "4c", 0.0825, 0.25, 0.1735], ["Sc", "4c", 0.3393, 0.25, 0.9457], ["S", "4c", 0.1924, 0.25, 0.7836], ["S", "4c", 0.3413, 0.25, 0.5149], ["S", "4c", 0.481, 0.25, 0.113]], "relaxed_in": "r²SCAN", "starting_structure": "a calculated one from the Alexandria database"}, "values": {"conductivity_W_per_m_K": 2.0, "conductivity_by_axis_W_per_m_K": {"a": 1.5, "b": 2.9, "c": 1.7}, "isotopically_pure_conductivity_W_per_m_K": 2.0, "conductivity_in_100_nm_grains_W_per_m_K": 1.6, "conductivity_by_axis_within_one_100_nm_grain_W_per_m_K": {"a": 1.2, "b": 2.4, "c": 1.4}, "frequency_below_which_heat_is_carried_in_100_nm_grains_cm-1": {"50%": 72, "90%": 260}, "percent_of_heat_by_the_lowest_three_branches_in_100_nm_grains": 37, "lattice_thermal_diffusivity_mm2_per_s": 1.2, "isochoric_heat_capacity_MJ_per_m3_K": 1.75, "heat_carriers": {"median_free_path_nm": 14, "median_speed_km_per_s": 2.5, "median_lifetime_ps": 5.5, "percent_of_heat_capacity_that_carries_half_the_heat": 0.95}, "frequency_below_which_heat_is_carried_cm-1": {"50%": 60, "90%": 240}, "percent_of_heat_by_frequency_cm-1": {"0 to 50": 42, "50 to 100": 27, "100 to 150": 12, "150 to 200": 7, "200 to 250": 4, "250 to 300": 5, "over 300": 4}, "percent_of_heat_by_branch": {"1": 18, "2": 16, "3": 13, "4": 7, "5": 9, "6": 2, "7 to 60": 37}, "modes_that_carry_the_most_heat": [{"branch": 3, "at": "q = (0, 1/13, 0)", "equivalent_wavevectors": 2, "frequency_cm-1": 37, "speed_km_per_s": 5.5, "lifetime_ps": 22, "percent_of_heat": 4.6}, {"branch": 1, "at": "q = (0, 1/13, 0)", "equivalent_wavevectors": 2, "frequency_cm-1": 22, "speed_km_per_s": 3.3, "lifetime_ps": 46, "percent_of_heat": 3.4}, {"branch": 5, "at": "q = (0, 1/13, 1/3)", "equivalent_wavevectors": 4, "frequency_cm-1": 60, "speed_km_per_s": 4.7, "lifetime_ps": 10, "percent_of_heat": 3.2}, {"branch": 2, "at": "q = (0, 0, 1/3)", "equivalent_wavevectors": 2, "frequency_cm-1": 28, "speed_km_per_s": 3.3, "lifetime_ps": 26, "percent_of_heat": 2.6}, {"branch": 3, "at": "q = (1/7, 0, 0)", "equivalent_wavevectors": 2, "frequency_cm-1": 26, "speed_km_per_s": 4.4, "lifetime_ps": 22, "percent_of_heat": 2.5}, {"branch": 2, "at": "q = (1/7, 0, 1/3)", "equivalent_wavevectors": 4, "frequency_cm-1": 35, "speed_km_per_s": 3.2, "lifetime_ps": 15, "percent_of_heat": 2.2}, {"branch": 3, "at": "q = (1/7, 1/13, 0)", "equivalent_wavevectors": 4, "frequency_cm-1": 49, "speed_km_per_s": 4.9, "lifetime_ps": 8.2, "percent_of_heat": 2.2}, {"branch": 5, "at": "q = (1/7, 0, 1/3)", "equivalent_wavevectors": 4, "frequency_cm-1": 56, "speed_km_per_s": 3.8, "lifetime_ps": 10, "percent_of_heat": 2.1}], "heat_capacity_weighted_anharmonic_linewidth_percent_of_frequency": 2.2, "cubic_forces_at_classical_thermal_displacements_percent_of_harmonic": 16, "four_phonon_percent_of_heat_carrying_phonons_scattering": 7, "tunnelling_percent_of_conductivity": 14}, "ground_state": {"method": "r²SCAN", "program": "dft", "energy_above_hull_meV_per_atom": 33, "magnetic_order": "none"}, "notes_on_the_results": {"notes": ["The conductivity would be 7% higher without four-phonon scattering, and unchanged in the relaxation-time approximation.", "Our own correction for the longest sound waves, which phono3py's mesh samples poorly, gives 13% of the conductivity.", "The grains' walls are taken to scatter every phonon. The conductivity in grains includes 0.28 W/(m K) of tunnelling, which was calculated again with the walls' scattering added to the modes' widths. The values by axis within one grain include tunnelling.", "Tunnelling isn't calculated again for the mean values without four-phonon scattering and with one isotope of each element, but is held at 0.28 W/(m K).", "By the fitted force constants, the lowest optical mode at Γ is 53 cm⁻¹, moving the atoms mostly along a, with 89% of its kinetic energy on La; and the lowest mode of the waves that double the cell, at q = (0, 0, 1/2), is 34 cm⁻¹, moving the atoms mostly along a, with 62% of its kinetic energy on La, 27% on S and 12% on Sc. Under 40 cm⁻¹ the fit can be off by tens of cm⁻¹, and can hide a weak instability. A mode can be low because its atoms are heavy, so these shares needn't show which atom is held most loosely.", "A separate calculation of its harmonic spectrum, by frozen waves, found no imaginary mode at its own wavevectors.", "The remaining notes are on the crystal's structure and ground state.", "The crystal lies 33 meV per atom above another structure of this formula, one from the Materials Project in space group Pnma too but with its atoms arranged differently.", "At its size, the gap in r²SCAN is typically 20 to 40% too narrow, by our tests, and can be under half the real one."]}, "run_times": {"this_property": ["Drawing of randomly displaced supercells: 2 s on 4 vCPUs (AMD EPYC).", "r²SCAN single point, 74 runs: from 14 s (100 atoms, 2 k-points) to 99 s (100 atoms, 12 k-points) on 16 vCPUs (Intel Xeon), summing to 46 min.", "r²SCAN DFPT permittivity and Born charges with their ground state (20 atoms, 84 k-points, further k-points of its own for the field's response): 3.2 min on 16 vCPUs (Intel Xeon).", "phono3py and FourPhonon, phonon Boltzmann transport with three-phonon scattering and randomly sampled four-phonon processes, after a fit of force constants to given forces (20 atoms, 273 three-phonon q-points): 5.1 min on 16 vCPUs (AMD EPYC).", "Together these used 15 vCPU-hours."]}}